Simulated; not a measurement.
{"formula": "LaYCu2Si2", "space_group": "P-3m1", "property": "surface energy and work function", "of": {"face": "(0 0 0 1)", "terminations": ["CuSi, with Y at 1.86 Å beneath it as cut", "La, with CuSi at 2.14 Å beneath it as cut"]}, "method": {"name": "r²SCAN on a slab", "program": "dft", "known_error": "In our r²SCAN tests, work functions were 0.2 eV too low on average and up to 0.7 (37 faces of 16 crystals), and five elements' mean surface energies within 21% of measurement; compounds' are untested."}, "notes": ["The surface stress is rough: in our test on one face of a metal, it went from 0.8 to 1.9 N/m with the mesh and the thickness.", "The cut breaks 20.0 La–Cu (3.23 Å) and 20.0 La–Si (3.20 Å) bonds per nm², for the two new faces together.", "The slab's two sides differ, so its energy and stress are their means, and any pair of numbers is in the order of the terminations.", "The slab is bare and stoichiometric. A learned potential (PET-OMat) chose its cut and starting positions, from which r²SCAN relaxed it, with its middle held. A reconstruction may have been missed, and no other thickness was tried."], "caution": "Some of these results are doubtful; see the notes after them.", "values": {"mean_surface_energy_J_per_m2": 1.65, "work_function_eV": [5.0, 3.28], "mean_tensile_surface_stress_averaged_over_directions_N_per_m": 1.8, "outer_atoms_move_out_from_slab_middle_A": [{"Si": -0.16, "Cu": 0.05}, {"La": -0.09}]}, "structure": {"cell": {"a": 4.162, "c": 7.991}, "sites": [["La", "1a", 0, 0, 0], ["Y", "1b", 0, 0, 0.5], ["Cu", "2d", "1/3", "2/3", 0.2705], ["Si", "2d", "1/3", "2/3", 0.7354]], "relaxed_in": "r²SCAN", "starting_structure": "a calculated one from the Open Quantum Materials Database", "slab": {"atoms": 12, "thickness_A": 16.0, "surface_cell": {"a": 4.16, "b": 4.16, "gamma": 120.0}}}, "ground_state": {"method": "r²SCAN", "program": "dft", "energy_above_hull_meV_per_atom": 0, "magnetic_order": "none"}, "notes_on_the_results": {"notes": ["Those differ slightly, which adds to the error of any difference between the runs, and can by itself fail a check.", "Another cut of this face gives 1.45 J/m²."]}, "run_times": {"this_property": ["The learned potential PET-OMat, first guess at the structure, which DFT may not use (6 atoms): 7 s on 4 vCPUs (Intel Xeon).", "The learned potential PET-OMat, screening and relaxations of candidate slabs, 4 runs (at most 112 atoms): from 40 s (1 face) to 5.1 min (13 faces) on 16 vCPUs (AMD EPYC), summing to 7.8 min.", "r²SCAN relaxation in a fixed cell, 4 runs (cell with vacuum): from 17 s (12 atoms, 81 k-points, 5 steps) to 94 s (30 atoms, 36 k-points, 6 steps) on 16 vCPUs (Intel Xeon), summing to 3.6 min.", "r²SCAN single point, 3 runs: from 35 s (24 atoms, 91 k-points, cell with vacuum) to 83 s (30 atoms, 78 k-points, cell with vacuum) on 16 vCPUs (Intel Xeon), summing to 3.0 min.", "r²SCAN single point, 4 runs: from 20 s (6 atoms, 1,521 k-points) to 1.9 min (6 atoms, 1,950 k-points) on 4 vCPUs (Intel Xeon), summing to 4.1 min.", "r²SCAN single point (24 atoms, 104 k-points, cell with vacuum): 88 s on 16 vCPUs (Intel Xeon).", "Together these used 4.5 vCPU-hours.", "These runs were for 4 cuts of its faces together."]}}